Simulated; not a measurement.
{"formula": "HoNiBi", "space_group": "F-43m", "property": "second-order optical susceptibility", "method": {"name": "r²SCAN perturbation theory to third order, for the electrons at low frequency with the ions held", "program": "Our DFT code, with our own scripts for the figures over directions", "known_error": "The error of these figures isn't known, since our tests against measurement counted no such run."}, "notes": ["The response has local fields but no excitons, and keeps r²SCAN's own gap, which is about 0.3 eV on its k-mesh, though a mesh can miss the band edges.", "A direction in square brackets is a lattice vector's.", "If spin–orbit coupling, which this response leaves out, makes the real gap narrower than r²SCAN's is without it, the electrons' response is probably larger, and if it closes or inverts the gap these values don't hold.", "The remaining notes are on the crystal's structure and ground state.", "Ho is calculated as trivalent, with its 4f electrons held in the core, so their moment and levels are left out. Its PAW file is pslibrary's, regenerated with an added f projector that was set by agreement with VASP.", "Without spin–orbit coupling, the gap in r²SCAN of a compound of Pb, Bi or Po can be far wider than the real one, as it is in PbTe and Bi₂Te₃.", "The ground state's values with spin–orbit coupling are our DFT code's without it, plus the changes that VASP finds in r²SCAN, since our DFT code can't add it with our PAW files that hold 4f electrons in the core."], "caution": "The crystal's structure or ground state is in some doubt; see the notes after the results.", "values": {"powder_d_pm_per_V": null, "largest_d_with_pump_and_harmonic_polarised_alike_pm_per_V": null}, "structure": {"cell": {"a": 6.407}, "sites": [["Ho", "4a", 0, 0, 0], ["Ni", "4c", 0.25, 0.25, 0.25], ["Bi", "4b", 0.5, 0.5, 0.5]], "relaxed_in": "r²SCAN", "starting_structure": "a calculated one from the Materials Project"}, "ground_state": {"method": "r²SCAN", "program": "our DFT code", "energy_above_hull_meV_per_atom": 0, "magnetic_order_without_4f_moments": "none"}, "notes_on_the_results": {"notes": ["This run failed a check, so its figures are only in these notes, as calculated, and aren't given as values. In r²SCAN the gap is only 0.30 eV, just under our limit of 0.3 eV, below which a response of third order may be far off.", "d = χ⁽²⁾/2 in pm/V, with x, y and z along a, b and c: d₁₄ = −915, and symmetry gives the rest.", "Kurtz and Perry's root mean square over orientations, as for a powder, is 774 pm/V. With the pump and its harmonic polarised alike, d reaches 1057 pm/V, along [111].", "The electrons' refractive index at low frequency is 4.455. Miller's ratio, the powder's d over the cube of the mean susceptibility of 18.9, is 0.115 pm/V. The run bounds its own numerical error at 1.47 pm/V in an entry of d.", "The remaining notes are on the crystal's structure and ground state.", "The ground state's band edges weren't searched for again with spin–orbit coupling, so its gap with that may be too wide."]}, "run_times": {"this_property": ["Our DFT code, r²SCAN DFPT Raman tensors and χ⁽²⁾ with their ground state (3 atoms, 5×5×5 k-mesh, 8×8×8 non-uniform k-mesh for the field's response in a reduced basis): 2.4 min on 16 vCPUs (AMD EPYC)."]}}